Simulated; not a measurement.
{"formula": "V2MnFeIr2Al2", "space_group": "P-4m2", "property": "magnetic ground state among collinear orders", "method": {"name": "r²SCAN", "program": "dft", "known_error": "On metals of V to Ni other than oxides and halides in our tests, it told rightly whether a magnet has a net moment or is an antiferromagnet in 82 of 96, made strong magnets' net moments 14% too large on average, and gave moments to 13 of 22 that have no magnetic order. Its competing phases and elements may have used any of our builds. Put on one zero, their energies agreed within 0.13 meV per atom in nine of ten, but about one magnetic run in fifty ended in another state."}, "notes": ["The moments are spins alone, and a site's is that within a sphere whose radius is about 0.4 of its atom's shortest bond.", "A label such as Ir1 counts that element's sites, in the structure's order.", "The values with spin–orbit coupling rest on a further run, with no atom moved and the spins started along c. All the others leave it out.", "r²SCAN puts the magnetic metals Cr, Fe and Co too low in energy beside many of their compounds, so one that has been made can seem unstable, most of all where that element is among its competing phases.", "Plain r²SCAN's moments in the antiferromagnetic metals that we tested were about right where the measured ones are large, but 1 to 2 μB too high where those are about 2 μB or less. Plain r²SCAN also gives moments, small or large, to many metals that have no magnetic order."], "caution": "Some of these results are doubtful; see the notes after them.", "values": {"magnetic_order": "antiferromagnetic", "kind_of_order_is_decided_in_this_method": true, "net_moment_μB_per_formula_unit": 0.0, "site_moments_μB": {"Fe": [2.09, -2.09], "Ir1": [0.1, -0.1]}, "with_spin_orbit": {"sizes_of_spin_moments_μB": {"Fe": 2.11}}, "without_it_on_the_same_k_points": {"sizes_of_spin_moments_μB": {"Fe": 2.11}}, "list_of_orders": [{"order": "the ground state's order (spins opposed in all of the Fe–Fe pairs at 4.16 Å and none at 5.91 Å)", "energy_meV_per_magnetic_atom": -48}, {"order": "spins opposed in all of the Fe–Fe pairs at 4.16 Å and all at 5.91 Å", "energy_meV_per_magnetic_atom": -8.2}, {"order": "Fe opposed to Mn (spins opposed in none of the Fe–Fe pairs at 4.16 Å, all of the Fe–Mn pairs at 4.17 Å and none of the Fe–Fe pairs at 5.91 Å) (0.7 μB on Mn)", "energy_meV_per_magnetic_atom": 0}]}, "structure": {"cell": {"a": 4.173, "c": 5.895}, "sites": [["V", "2g", 0, 0.5, 0.2484], ["Mn", "1a", 0, 0, 0], ["Fe", "1c", 0.5, 0.5, 0.5], ["Ir", "1b", 0.5, 0.5, 0], ["Ir", "1d", 0, 0, 0.5], ["Al", "2g", 0, 0.5, 0.7499]], "relaxed_in": "r²SCAN", "starting_structure": "a calculated one from the Open Quantum Materials Database"}, "ground_state": {"method": "r²SCAN", "program": "dft", "energy_above_hull_meV_per_atom": 49}, "notes_on_the_results": {"notes": ["By their coarse meshes of k-points, the list's energies can be several meV off.", "Spins are opposed in all of the Fe–Fe pairs at 4.17 Å and in none at 5.90 Å. The spins form alternating (110) layers, 3.0 Å apart.", "This is the lowest state found from 17 collinear starts. The list's distances and energies, per Fe, are from rougher runs with fewer k-points, on the structure relaxed from parallel spins. With the two compared states relaxed and with the full k-points, this state lies 50 meV per Fe below the state that parallel spins led to. Some spins of a parallel start turned over by themselves, so there is no relaxed parallel state to compare with. The list leaves out further states, from +59 up."]}}